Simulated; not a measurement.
{"formula": "SrS", "space_group": "Fm-3m", "property": "relaxed structure and ground state", "method": {"name": "SCAN", "program": "VASP 6.6.1", "in_general": "The crystal is relaxed with density functional theory in VASP, a plane-wave PAW code, using SCAN, a meta-GGA functional, with spin. DFT starts from a learned potential's guess (PET-MAD or PET-OMat) where that lies near the starting structure, and from the starting structure too where the guess goes far. A few collinear magnetic orders are tried wherever a moment survives, and the relaxation keeps the starting symmetry unless such an order lowers it. All this is at 0 K, for perfectly ordered crystals, without zero-point energy, spin–orbit coupling, a Hubbard U or long-range dispersion forces. VASP gives the energies, forces and stresses, and our own optimiser moves the atoms and the cell, with the stress corrected for the finite cutoff."}, "structure": {"cell": {"a": 6.008}, "sites": [["Sr", "4a", 0, 0, 0], ["S", "4b", 0.5, 0.5, 0.5]], "relaxed_in": "SCAN", "starting_structure": "a measured one from the Crystallography Open Database", "before_relaxation": {"space_group": "Fm-3m", "cell": {"a": 6.019}, "sites": [["Sr", "4a", 0, 0, 0], ["S", "4b", 0.5, 0.5, 0.5]]}}, "values": {"volume_Å3_per_atom": 27.1, "density_g_per_cm3": 3.67, "formation_energy_eV_per_atom": -2.45, "band_gap_eV": 2.89, "least_direct_gap_eV": 3.37, "magnetic_order": "none"}, "measured": ["Measured at an unlisted temperature: a = 6.019 Å (Rutt et al., Chemical Communications, 2006; COD 7101265). The relaxed volume is 0.6% smaller."], "notes_on_the_results": {"notes": ["Relaxed SrS: space group Fm-3m, 2 atoms in the primitive cell, 27.10 Å³ per atom, 3.67 g/cm³", "Neighbours: Sr has 6 S at 3.00 Å [SrS₆ octahedron]. S has 6 Sr at 3.00 Å.", "Formation energy: −2.450 eV per atom, from fcc Sr (space group Fm-3m, ferromagnetic in SCAN, unlike the real metal) and orthorhombic S₈ (space group Fddd).", "Magnetism: no moments survive from a start with parallel spins.", "Band gap (SCAN): 2.89 eV, indirect, from Γ to X. The least direct gap is 3.37 eV, at X."]}, "run_times": {"this_calculation": ["VASP, SCAN single point, 2 runs (2 atoms): 18 s (5×5×5 k-mesh, spin-polarised, light settings) and 28 s (7×7×7 k-mesh) on 4 vCPUs.", "The learned potential PET-OMat, finite-difference Hessian to precondition DFT's relaxation (2 atoms): 7 s on 4 vCPUs (AMD EPYC).", "VASP, SCAN relaxation (2 atoms, 5×5×5 k-mesh, 2 steps): 30 s on 4 vCPUs (AMD EPYC).", "VASP, SCAN single point with band energies (2 atoms, 6×6×6 k-mesh, bands at 52 k-points): 49 s on 4 vCPUs (AMD EPYC).", "Together these used 8.8 vCPU-minutes."]}}